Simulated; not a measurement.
{"formula": "KAc2Cl7", "space_group": "R-3m", "property": "orbital make-up of the electronic states", "method": {"name": "r²SCAN+rVV10, with Löwdin's projections of the states", "program": "our DFT code", "known_error": "In our tests on 61 crystals, our DFT code and VASP agreed within 0.05 eV on a centre and 1 point on a share nine times in ten, but another choice of orbitals often changes a share by 10 to 60% of itself, and typically moves a centre by 0.1 eV, or by 0.3 for an early metal's d and 0.7 for a metal's p."}, "notes": ["Our DFT code projects the states on free atoms' orbitals, made orthogonal by Löwdin's method, and our own script averages over energy, so counts and shares are approximate.", "A shell's centre is the mean energy of the middle 80% of its filled states, over all its element's atoms, and its marks are the means around their 10% and 90% points. Its count includes its share of the bonds, so a formally empty shell has one too.", "Energies are from the valence-band top, and states are counted down to −12 eV, or −17 for K 3p, Ac 6d and Cl 3p. A shell may have gaps between its marks, so its centre is a mean and needn't be a level. Weight in a distant band can pull a mark far out, and the centre too.", "The shares of the highest filled and the lowest empty state are means over any states that are degenerate with them. Those within 0.3 eV can differ, since a flatter band nearby can outweigh that state.", "The rest of the states lies in shells that aren't named, such as most elements' outer s, or in no orbital, as between the atoms. Most metals' empty p shells aren't projected on, so their neighbours' counts and shares take in part of that weight.", "The d shell of Ac is wide enough to take in part of the neighbours' states, so its weight in the filled states can be too high.", "The f shell of Ac is empty in the free atom, so its count is mixed in from other states, and its weight in the filled states depends much on the projection.", "The values leave out spin–orbit coupling.", "The remaining notes are on the crystal's structure and ground state.", "The gap of a halide in r²SCAN+rVV10 is typically 25 to 35% too narrow, by our tests."], "structure": {"cell": {"a": 5.097, "c": 41.97}, "sites": [["K", "3a", 0, 0, 0], ["Ac", "6c", 0, 0, 0.431], ["Cl", "3b", 0, 0, 0.5], ["Cl", "6c", 0, 0, 0.0789], ["Cl", "6c", 0, 0, 0.2173], ["Cl", "6c", 0, 0, 0.3633]], "relaxed_in": "r²SCAN+rVV10", "starting_structure": "a calculated one from the Alexandria database"}, "values": {"filled_shells": {"K 3p": {"electrons_per_atom": 6.0, "centre_eV": -10.68, "lower_mark_eV": -10.8, "upper_mark_eV": -10.6}, "Ac 6d": {"electrons_per_atom": 1.5, "centre_eV": null, "lower_mark_eV": null, "upper_mark_eV": -0.8}, "Ac 5f": {"electrons_per_atom": 0.4, "centre_eV": -1.2, "lower_mark_eV": -3.0, "upper_mark_eV": -0.2}, "Cl 3p": {"electrons_per_atom": 5.4, "centre_eV": -1.15, "lower_mark_eV": -2.5, "upper_mark_eV": -0.2}}, "shares_within_0.3_eV_of_the_valence_band_top_percent": {"Cl 3p": 95, "Ac 6d": 2, "Ac 5f": 2, "the rest": 1}, "shares_within_0.3_eV_of_the_conduction_band_bottom_percent": {"Ac 6d": 84, "Cl 3p": 6, "Ac 5f": 2, "the rest": 8}, "shares_of_the_highest_filled_state_percent": {"Cl 3p": 96, "Ac 6d": 2, "Ac 5f": 1, "the rest": 1}, "shares_of_the_lowest_empty_state_percent": {"Ac 6d": 81, "Cl 3p": 8, "Ac 5f": 1, "the rest": 11}}, "ground_state": {"method": "r²SCAN+rVV10", "program": "our DFT code", "energy_above_hull_meV_per_atom": 93, "magnetic_order": "none"}, "notes_on_the_results": {"notes": ["Part of Ac 6d lies far down, among the s bands, which pull its lower mark down to −13.8 eV, and can pull its centre too, which comes out at −4.20 eV, so neither is given as a value.", "The highest energy at which K 3p holds most of the states is −10.52 eV, and the next band begins 7.55 eV above that.", "The remaining notes are on the crystal's structure and ground state.", "Another structure of this formula, one built by analogy with a form of KSm₂Cl₇, in space group P2_1/c, lies 32 meV per atom below the crystal."]}, "run_times": {"this_property": ["Our DFT code, r²SCAN+rVV10 single point with density of states (10 atoms, 6×6×6 k-mesh, 13×13×13 k-mesh for the density of states): 75 s on 16 vCPUs (Intel Xeon)."]}}